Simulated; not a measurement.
{"material": "amorphous SiO₂/largely crystalline HfO₂ with an oxide layer of 75% La and 25% Al", "family": "dipole layers between amorphous silica and largely crystalline hafnia", "design": {"dopant": "La", "codopant": "Al", "share": 25}, "added_cations_1e14_per_cm2": {"Al": 1.81, "La": 5.44}, "method": "Learned potentials made this structure. NEP89 quenched the two films, and PET-MAD relaxed them, and then, with every mass set to 25 u, melted the middle of the stack at 5000 K, held it at 3200 K for 4.5 ps, cooled it to 1400 K in 9 ps and then to 100 K, and relaxed it. r²SCAN at 500 eV (PAW, Γ point, dipole correction) then relaxed it for up to 12 steps, towards 0.12 eV/Å. Atoms tagged 0 stayed where the potentials put them, and those tagged 2 moved as one body. The undoped stacks' and crystalline oxides' values were calculated beforehand in the DFT code, with the same PAW files. A threshold shift is the vacuum step of a blank, which is the same stack with a layer of HfO₂, less this stack's.", "check_against_measurements": "This method missed its check: for six elements, differences between mean shifts were 0.32 V off, where 0.25 was allowed and predicting no change gives 0.44. That supports a large change's direction, and not its size. The other quantities are unchecked. Measured with Al alone, in other stacks: +40 mV for each 10¹⁴/cm² (Suarez-Segovia et al., IEEE Electron Device Letters), and +0.12 V for 0.56 nm of its oxide (Zheng et al., IEEE Transactions on Electron Devices, 2022).", "limits": "There is no silicon channel, gate metal or fixed charge, and the layer was put at the interface by hand. The potentials have no explicit long-range electrostatics. PET-MAD's energies favour large dipoles more than r²SCAN's do, so it probably exaggerates differences between layers. The slab's free faces can set its gap. The melt's height is fixed by an assumed volume for each oxide, which the added thickness mostly repeats.", "note": "This is one small glass. Its step scatters from glass to glass by 0.6 to 1.2 V, depending on the layer, so only the mean of many is a prediction. A state's shares are as the DFT code divides it among the atoms, and another division would give other shares.", "zero_of_the_shifts": "The blank only adds HfO₂ to HfO₂, which should shift nothing, yet its vacuum step lies 0.26 ± 0.05 V from that of the stack with no layer, for an unknown cause. So the zero of these shifts is unsure by about that much, and those from the blank were mostly more negative than the measured ones.", "threshold_shift_of_all_cells_V": {"mean": -0.486, "standard_error": 0.073, "cells": 128, "mean_from_the_stack_with_no_layer": -0.221}, "r2SCAN": {"vacuum_step_hafnia_less_silica_eV": -0.729, "slab_gap_eV": 4.049, "highest_filled_state_shares": {"Si": 0.0, "O": 0.95, "Hf": 0.02, "La": 0.03, "Al": 0.0}, "lowest_empty_state_shares": {"Si": 0.01, "O": 0.14, "Hf": 0.03, "La": 0.82, "Al": 0.0}, "threshold_shift_V": -0.233, "largest_force_left_eV_per_angstrom": 0.079, "dopants": {"Al": {"effective_coordination_number": 3.98, "oxygen_bond_angstrom": 1.762, "share_of_its_oxygens_on_Si": 0.62, "share_of_its_oxygens_on_Hf": 0.25}, "La": {"effective_coordination_number": 5.09, "oxygen_bond_angstrom": 2.411, "share_of_its_oxygens_on_Si": 0.31, "share_of_its_oxygens_on_Hf": 0.69}}, "Si_O_Si_bridges": 43, "oxygens_on_one_Si": 10, "O_O_bonds": 0}, "structure_from_the_learned_potentials": {"cell_angstrom": [10.5, 10.5, 29.0], "elements": "Si O Si O O Si Si O Si O O O O Si O Si O O O O Si O Si O O Si Si Si O O O O Si O O Si O O O Si O O O Si O Si O O O O O O O Si Si O O O O O O O Si Si Si O Si O O Si O O Hf Hf Hf Hf Hf O O O Hf Hf O Hf Hf O O O O O O Hf O O O O O O Hf Hf O Hf O O O O O O Hf O O O Hf O Hf O Hf Hf O O O O O Hf O Hf O O O O O Hf Hf O Hf Hf O O O O O O O O O La La Al O O O O O O O La O Al O O O La La La", "tags": "11110010100100000000010111100001010100101010001010110011000111111111001122212222211122112112121211111212111212122212112122121212122112212111212211111111111111111111", "positions_angstrom": [[7.06, 4.745, 9.031], [5.596, 2.35, 11.436], [0.275, 1.404, 11.312], [1.694, 0.255, 14.858], [0.617, 8.298, 5.675], [5.634, 7.336, 8.355], [5.212, 3.919, 11.08], [6.863, 6.361, 8.805], [10.156, 7.751, 10.973], [8.092, 10.269, 7.751], [0.619, 5.64, 5.81], [4.902, 7.8, 9.764], [3.835, 1.949, 5.184], [0.667, 4.243, 6.64], [4.625, 6.351, 7.529], [8.202, 0.136, 6.156], [4.425, 3.103, 7.426], [7.179, 9.641, 5.345], [0.771, 4.534, 8.239], [8.822, 2.155, 8.385], [4.677, 1.736, 8.264], [5.61, 4.211, 9.542], [8.435, 2.931, 7.018], [2.745, 9.414, 9.467], [5.883, 4.969, 12.09], [2.512, 5.076, 11.645], [4.514, 1.164, 11.052], [1.352, 7.004, 6.271], [7.817, 1.752, 6.034], [5.42, 7.312, 5.183], [9.778, 3.491, 6.318], [0.266, 8.928, 10.085], [3.579, 0.453, 5.827], [7.914, 2.701, 12.657], [2.006, 3.444, 6.208], [3.962, 8.994, 10.421], [9.753, 10.49, 5.676], [1.272, 7.04, 7.904], [3.474, 8.53, 11.904], [5.799, 8.831, 5.749], [5.054, 10.186, 10.595], [2.869, 7.014, 5.722], [3.764, 0.884, 12.417], [7.788, 0.97, 8.799], [6.238, 1.427, 8.588], [0.658, 9.84, 6.172], [8.047, 4.346, 10.278], [2.009, 0.063, 5.618], [10.13, 6.458, 9.949], [0.725, 9.852, 7.781], [7.914, 0.289, 10.237], [8.654, 8.336, 11.389], [3.978, 0.544, 7.405], [3.627, 3.347, 6.03], [0.138, 4.366, 13.544], [0.976, 0.888, 9.941], [5.976, 8.555, 7.342], [4.214, 4.76, 5.431], [7.401, 4.099, 7.541], [1.362, 4.353, 12.479], [0.614, 7.524, 12.25], [3.868, 1.757, 9.678], [8.707, 3.652, 11.642], [0.922, 5.937, 9.08], [8.318, 9.987, 11.596], [3.611, 3.966, 11.279], [1.211, 9.923, 9.297], [9.336, 4.863, 12.623], [4.566, 9.791, 5.266], [4.319, 6.324, 5.926], [9.95, 2.766, 11.026], [2.072, 5.758, 10.221], [6.882, 4.439, 22.285], [9.47, 2.686, 23.384], [4.219, 9.688, 23.376], [5.78, 9.714, 19.617], [9.472, 9.686, 23.381], [8.323, 0.94, 23.809], [5.473, 6.187, 21.801], [2.752, 6.188, 21.996], [1.636, 4.439, 22.288], [0.666, 6.034, 19.44], [6.212, 6.922, 14.693], [0.361, 2.492, 19.592], [9.469, 6.185, 23.383], [5.513, 4.442, 23.76], [5.863, 5.96, 18.2], [1.542, 4.31, 20.158], [0.263, 7.941, 23.75], [4.26, 4.347, 19.948], [9.831, 0.363, 16.621], [1.636, 7.94, 22.28], [4.184, 0.122, 18.747], [8.322, 4.439, 23.812], [3.178, 6.182, 12.653], [0.262, 4.434, 23.758], [6.9, 8.076, 20.196], [1.64, 0.793, 20.168], [2.953, 4.309, 18.334], [8.039, 5.079, 18.577], [3.573, 5.443, 16.451], [6.885, 7.934, 22.282], [4.456, 2.911, 17.922], [2.749, 2.691, 22.0], [7.342, 9.928, 18.247], [2.898, 6.26, 19.057], [7.434, 1.326, 15.682], [0.224, 2.681, 21.802], [2.532, 9.578, 19.464], [8.003, 6.185, 21.99], [1.144, 5.295, 17.606], [5.47, 2.697, 21.8], [6.886, 0.939, 22.282], [2.749, 9.69, 21.988], [4.767, 6.347, 19.809], [5.512, 0.94, 23.749], [1.737, 6.301, 15.952], [5.73, 5.589, 16.14], [8.323, 7.932, 23.809], [6.463, 1.047, 20.179], [7.998, 2.691, 21.995], [3.072, 7.943, 23.807], [2.171, 7.907, 14.689], [4.22, 2.69, 23.386], [10.378, 3.058, 14.382], [1.633, 0.939, 22.282], [7.853, 5.635, 16.63], [3.072, 0.937, 23.807], [1.859, 9.673, 17.622], [0.221, 9.69, 21.796], [5.513, 7.939, 23.753], [0.631, 9.438, 15.918], [8.149, 1.125, 17.56], [3.072, 4.442, 23.817], [4.221, 6.19, 23.386], [5.731, 2.912, 19.53], [5.472, 9.685, 21.793], [9.259, 6.728, 19.1], [9.473, 1.1, 19.201], [6.849, 4.526, 20.183], [0.228, 6.184, 21.803], [4.19, 8.339, 19.839], [0.263, 0.934, 23.756], [7.995, 9.686, 22.0], [7.35, 10.175, 12.833], [9.213, 9.048, 19.706], [8.904, 6.98, 14.994], [2.543, 1.247, 13.64], [1.258, 1.587, 12.532], [5.904, 3.992, 15.195], [9.708, 4.139, 19.146], [0.251, 7.533, 16.577], [0.436, 5.595, 14.603], [7.322, 2.958, 18.186], [9.621, 9.034, 14.641], [5.942, 2.157, 14.016], [9.765, 0.228, 11.917], [2.216, 7.691, 12.935], [1.18, 8.041, 20.06], [1.696, 2.659, 18.072], [3.656, 2.019, 14.768], [5.573, 7.09, 12.59], [3.118, 1.247, 16.855], [9.273, 1.041, 14.25]]}, "structure_after_r2SCAN": {"cell_angstrom": [10.5, 10.5, 29.0], "elements": "Si O Si O O Si Si O Si O O O O Si O Si O O O O Si O Si O O Si Si Si O O O O Si O O Si O O O Si O O O Si O Si O O O O O O O Si Si O O O O O O O Si Si Si O Si O O Si O O Hf Hf Hf Hf Hf O O O Hf Hf O Hf Hf O O O O O O Hf O O O O O O Hf Hf O Hf O O O O O O Hf O O O Hf O Hf O Hf Hf O O O O O Hf O Hf O O O O O Hf Hf O Hf Hf O O O O O O O O O La La Al O O O O O O O La O Al O O O La La La", "tags": "11110010100100000000010111100001010100101010001010110011000111111111001122212222211122112112121211111212111212122212112122121212122112212111212211111111111111111111", "positions_angstrom": [[7.082, 4.758, 9.013], [5.676, 2.425, 11.409], [0.363, 1.505, 11.217], [1.933, 0.534, 14.807], [0.617, 8.298, 5.675], [5.634, 7.336, 8.355], [5.27, 3.989, 11.053], [6.863, 6.361, 8.805], [10.236, 7.787, 10.945], [8.092, 10.269, 7.751], [0.619, 5.64, 5.81], [4.934, 7.849, 9.745], [3.835, 1.949, 5.184], [0.667, 4.243, 6.64], [4.625, 6.351, 7.529], [8.202, 0.136, 6.156], [4.425, 3.103, 7.426], [7.179, 9.641, 5.345], [0.771, 4.534, 8.239], [8.822, 2.155, 8.385], [4.677, 1.736, 8.264], [5.639, 4.216, 9.503], [8.435, 2.931, 7.018], [2.844, 9.503, 9.335], [5.956, 5.065, 12.02], [2.59, 5.157, 11.608], [4.609, 1.22, 11.049], [1.352, 7.004, 6.271], [7.817, 1.752, 6.034], [5.42, 7.312, 5.183], [9.778, 3.491, 6.318], [0.45, 8.946, 10.12], [3.579, 0.453, 5.827], [8.033, 2.801, 12.568], [2.006, 3.444, 6.208], [4.014, 9.091, 10.339], [9.753, 10.49, 5.676], [1.272, 7.04, 7.904], [3.47, 8.648, 11.789], [5.799, 8.831, 5.749], [5.138, 10.24, 10.566], [2.869, 7.014, 5.722], [3.858, 0.93, 12.403], [7.788, 0.97, 8.799], [6.238, 1.427, 8.588], [0.658, 9.84, 6.172], [8.111, 4.411, 10.222], [2.009, 0.063, 5.618], [10.17, 6.489, 9.936], [0.725, 9.852, 7.781], [7.919, 0.295, 10.227], [8.752, 8.399, 11.343], [3.978, 0.544, 7.405], [3.627, 3.347, 6.03], [0.234, 4.527, 13.497], [1.051, 0.952, 9.855], [5.976, 8.555, 7.342], [4.214, 4.76, 5.431], [7.401, 4.099, 7.541], [1.445, 4.431, 12.43], [0.641, 7.54, 12.254], [3.902, 1.786, 9.69], [8.827, 3.753, 11.563], [0.951, 5.938, 9.071], [8.413, 10.044, 11.577], [3.678, 4.031, 11.269], [1.292, 9.971, 9.261], [9.444, 4.974, 12.531], [4.566, 9.791, 5.266], [4.319, 6.324, 5.926], [10.052, 2.872, 10.916], [2.138, 5.799, 10.17], [7.154, 4.91, 22.09], [9.742, 3.156, 23.188], [4.491, 10.159, 23.181], [6.018, 10.161, 19.436], [9.744, 10.156, 23.186], [8.595, 1.41, 23.614], [5.745, 6.657, 21.605], [3.024, 6.658, 21.801], [1.908, 4.909, 22.092], [0.928, 6.492, 19.267], [6.401, 7.264, 14.518], [0.598, 2.97, 19.425], [9.741, 6.655, 23.188], [5.786, 4.912, 23.565], [6.106, 6.439, 18.039], [1.822, 4.762, 19.978], [0.535, 8.411, 23.554], [4.531, 4.816, 19.769], [9.981, 0.62, 16.499], [1.908, 8.41, 22.085], [4.42, 0.502, 18.508], [8.594, 4.909, 23.616], [3.236, 6.299, 12.581], [0.534, 4.905, 23.562], [7.162, 8.537, 20.006], [1.92, 1.28, 19.982], [3.204, 4.735, 18.183], [8.3, 5.558, 18.415], [3.798, 5.805, 16.296], [7.157, 8.404, 22.086], [4.675, 3.3, 17.779], [3.021, 3.161, 21.804], [7.574, 10.364, 18.082], [3.142, 6.719, 18.853], [7.581, 1.663, 15.569], [0.496, 3.151, 21.606], [2.783, 10.032, 19.324], [8.276, 6.655, 21.794], [1.381, 5.662, 17.47], [5.742, 3.167, 21.605], [7.158, 1.409, 22.086], [3.021, 10.16, 21.793], [4.996, 6.812, 19.641], [5.784, 1.411, 23.553], [1.915, 6.555, 15.782], [5.958, 5.994, 16.015], [8.595, 8.402, 23.614], [6.705, 1.507, 19.971], [8.27, 3.161, 21.8], [3.344, 8.413, 23.612], [2.335, 8.161, 14.544], [4.492, 3.161, 23.191], [10.484, 3.241, 14.365], [1.905, 1.409, 22.087], [8.076, 6.063, 16.453], [3.344, 1.408, 23.612], [2.014, 10.083, 17.524], [0.493, 10.16, 21.601], [5.785, 8.41, 23.557], [0.85, 9.727, 15.83], [8.369, 1.552, 17.417], [3.344, 4.912, 23.622], [4.493, 6.66, 23.19], [5.994, 3.377, 19.34], [5.744, 10.155, 21.598], [9.528, 7.209, 18.895], [9.723, 1.581, 19.015], [7.119, 4.996, 19.997], [0.5, 6.654, 21.608], [4.433, 8.79, 19.717], [0.535, 1.404, 23.56], [8.267, 10.156, 21.804], [7.466, 10.192, 12.826], [9.48, 9.511, 19.501], [9.104, 7.32, 14.739], [2.663, 1.508, 13.539], [1.338, 1.704, 12.439], [6.135, 4.384, 15.094], [9.959, 4.63, 19.034], [0.462, 7.822, 16.404], [0.573, 5.789, 14.496], [7.574, 3.434, 18.004], [9.895, 9.35, 14.471], [6.058, 2.523, 13.994], [9.846, 0.332, 11.805], [2.275, 7.817, 12.831], [1.444, 8.49, 19.891], [1.9, 3.114, 17.89], [3.728, 2.45, 14.582], [5.628, 7.24, 12.474], [3.248, 1.66, 16.712], [9.387, 1.221, 14.138]]}, "run_times": ["melt and quench of 2 cells with the learned potential PET-MAD, 64 runs (164 atoms): 2,437 to 4,564 s each on 4 vCPUs (AMD EPYC, Intel Xeon).", "r²SCAN relaxation, 128 runs (164 atoms): 139 to 1,220 s each on 16 vCPUs (AMD EPYC, Intel Xeon).", "HSE06 single point, 4 runs (164 atoms): 522 to 1,167 s each on 16 vCPUs (AMD EPYC, Intel Xeon)."]}